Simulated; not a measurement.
{"formula": "Na2AuBi", "space_group": "Cmcm", "property": "surface energy and band edges", "of": {"face": "(1 0 0)", "termination": "Na, with AuBi at 1.68 Å beneath it as cut"}, "method": {"name": "r²SCAN+rVV10 on a slab, with HSE06 for the band edges that are marked so", "program": "dft", "known_error": "In our tests on ten faces, ionisation energies were on average 0.4 eV off in HSE06 and 0.8 in r²SCAN, and up to 1.1 and 1.7 too low (MgO), and seven faces' affinities 0.3 and 0.4 eV off on average, and up to 0.9 and 1.2; the surface energy is untested."}, "notes": ["The slab is bare and stoichiometric. A learned potential (PET-OMat) chose its cut and starting positions, from which r²SCAN+rVV10 relaxed it, with its middle held. A reconstruction may have been missed.", "The remaining notes are on the crystal's structure and ground state.", "The ground state's two gaps alone don't show whether spin–orbit coupling has inverted the bands.", "Without spin–orbit coupling, the gap in r²SCAN+rVV10 of a compound of Pb, Bi or Po can be far wider than the real one, as it is in PbTe and Bi₂Te₃.", "With spin–orbit coupling a gap in r²SCAN+rVV10 is usually too narrow, unless the bands are inverted, so it needn't be nearer the real one than the gap without."], "caution": "Some of these results are doubtful; see the notes after them.", "values": {"surface_energy_J_per_m2": 0.38, "ionisation_energy_eV": 2.44, "electron_affinity_eV": 1.95, "ionisation_energy_hse06_eV": 2.57, "electron_affinity_hse06_eV": 1.92, "gap_at_face_eV": 0.49, "tensile_surface_stress_averaged_over_directions_N_per_m": 0.3, "outer_atoms_move_out_from_slab_middle_A": {"Na": -0.2}}, "structure": {"cell": {"a": 9.35, "b": 7.644, "c": 5.822}, "sites": [["Na", "8g", 0.1798, 0.3265, 0.25], ["Au", "4a", 0, 0, 0], ["Bi", "4c", 0, 0.6913, 0.25]], "relaxed_in": "r²SCAN+rVV10", "starting_structure": "a calculated one from the Materials Project", "slab": {"atoms": 40, "thickness_A": 23.4, "surface_cell": {"a": 5.82, "b": 7.64, "gamma": 90.0}}}, "ground_state": {"method": "r²SCAN+rVV10", "program": "dft", "energy_above_hull_meV_per_atom": 0, "magnetic_order": "none"}, "notes_on_the_results": {"notes": ["The cut breaks 9.0 Na–Bi (3.17 Å) bonds per nm², besides 18.0 Na–Au (3.58 Å) and 9.0 Na–Na (3.40 Å) contacts, for the two new faces together.", "The values leave out spin–orbit coupling, which takes the crystal's gap from 0.49 to 0.24 eV, and can move both band edges. If it inverts the bands, the real face may have states that cross the gap.", "The remaining notes are on the crystal's structure and ground state.", "Learned potentials relaxed some other structures of this formula and put them higher, and DFT didn't calculate them, so one may still be lower."]}, "run_times": {"this_property": ["The learned potential PET-OMat, first guess at the structure, which DFT may not use (8 atoms): 7 s on 4 vCPUs (AMD EPYC).", "The learned potential PET-OMat, screening and relaxations of candidate slabs, 3 runs (at most 128 atoms): from 58 s (1 face) to 4.6 min (15 faces) on 16 vCPUs (Intel Xeon), summing to 6.7 min.", "r²SCAN+rVV10 relaxation in a fixed cell, 8 runs (cell with vacuum): from 13 s (24 atoms, 12 k-points, 4 steps) to 47 s (48 atoms, 8 k-points, 4 steps) on 16 vCPUs (AMD EPYC), summing to 4.1 min.", "r²SCAN+rVV10 single point, 10 runs (cell with vacuum): from 14 s (24 atoms, 20 k-points) to 30 s (48 atoms, 15 k-points) on 16 vCPUs (AMD EPYC), summing to 3.4 min.", "r²SCAN+rVV10 single point, 5 runs: from 13 s (8 atoms, 160 k-points) to 19 s (24 atoms, 9 k-points, cell with vacuum) on 4 vCPUs (AMD EPYC), summing to 77 s.", "r²SCAN+rVV10 single point with band energies, 4 runs (cell with vacuum): from 30 s (32 atoms, 25 k-points, bands at 22 k-points) to 54 s (48 atoms, 15 k-points, bands at 18 k-points) on 16 vCPUs (AMD EPYC), summing to 2.9 min.", "r²SCAN+rVV10 single point with band energies (8 atoms, 105 k-points, bands at 1 k-point): 10 s on 4 vCPUs (AMD EPYC).", "HSE06 single point with band energies (8 atoms, 105 k-points, bands at 10 k-points): 29 s on 16 vCPUs (AMD EPYC).", "HSE06 single point, 4 runs (cell with vacuum): from 33 s (24 atoms, 9 k-points) to 2.5 min (32 atoms, 6 k-points) on 16 vCPUs (AMD EPYC), summing to 5.5 min.", "Together these used 6.2 vCPU-hours.", "These runs were for 4 cuts of its faces together."]}}